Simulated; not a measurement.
{"formula": "HfZr3Al8", "space_group": "P3m1", "property": "plasma frequency and Fermi velocity", "method": {"name": "r²SCAN", "program": "The DFT code and BoltzTraP2 26.3.1", "known_error": "In our tests on 28 metals, its plasma frequencies missed the measured ones by 13% in the median and were mostly too high, most of all in the magnets Fe and FeSn, at 1.7 and 2.6 times the measured."}, "notes": ["BoltzTraP2 interpolated the bands from 884 irreducible k-points. The sums over the Fermi surface are at 300 K, without spin–orbit coupling. The plasma frequency is Drude's, unscreened. All electrons are taken to have one mean free path λ, which isn't calculated. Correlations that make electrons heavier are left out."], "structure": {"cell": {"a": 5.27, "c": 8.71}, "sites": [["Hf", "1a", 0, 0, 0], ["Zr", "1a", 0, 0, 0.3705], ["Zr", "1b", "1/3", "2/3", 0.4999], ["Zr", "1b", "1/3", "2/3", 0.872], ["Al", "1c", "2/3", "1/3", 0.4354], ["Al", "1c", "2/3", "1/3", 0.936], ["Al", "3d", 0.4958, 0.5042, 0.1848], ["Al", "3d", 0.8374, 0.1626, 0.6863]], "relaxed_in": "r²SCAN", "starting_structure": "a calculated one from the Alexandria database"}, "values": {"plasma_frequency_eV": 1.95, "rms_fermi_velocity_1e5_m_per_s": 2.76, "resistivity_times_mean_free_path_1e-16_ohm_m2": 42.1, "lowest_plasma_frequency_eV": 1.89, "highest_plasma_frequency_eV": 2.08, "resistivity_times_mean_free_path_along_best_axis_1e-16_ohm_m2": 41.5, "resistivity_times_mean_free_path_along_worst_axis_1e-16_ohm_m2": 42.3}, "ground_state": {"method": "r²SCAN", "program": "dft", "energy_above_hull_meV_per_atom": 1, "magnetic_order": "none"}, "notes_on_the_results": {"notes": ["The plasma frequency is 1.89 eV in the ab plane and 2.08 along c, with a root mean square of 1.95. On their own k-mesh, these sums have 0.33 states per eV and atom at the Fermi level.", "The resistivity times λ is 42.3 × 10⁻¹⁶ Ω m² in the ab plane and 41.5 along c, with a harmonic mean of 42.1."]}, "run_times": {"this_property": ["r²SCAN single point with band energies, 7 runs (12 atoms, 288 k-points): from 9 s (bands at 54 k-points) to 37 s (bands at 884 k-points) on 16 vCPUs (AMD EPYC), summing to 2.8 min.", "BoltzTraP2, band interpolation and Boltzmann transport, 4 runs (12 atoms, 6 bands): from 2 s (147 irreducible k-points) to 7 s (884 irreducible k-points) on 4 vCPUs (AMD EPYC), summing to 16 s.", "Together these used 45 vCPU-minutes."]}}